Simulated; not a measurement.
{"formula": "Hf3ZrGa2", "space_group": "Fmm2", "property": "surface energy and work function", "of": {"face": "(0 1 0)", "terminations": ["Hf, with 2 Ga at 0.90 Å beneath it as cut", "HfZr, with Hf at 1.47 Å beneath it as cut"]}, "method": {"name": "r²SCAN on a slab", "program": "dft", "known_error": "In our r²SCAN tests, work functions were 0.2 eV too low on average and up to 0.7 (37 faces of 16 crystals), and five elements' mean surface energies within 21% of measurement; compounds' are untested."}, "notes": ["The surface stress is rough: in our test on one face of a metal, it went from 0.8 to 1.9 N/m with the mesh and the thickness.", "The cut breaks 20.0 Hf–Hf (2.94 to 3.59 Å), 16.0 Hf–Zr (3.37 to 3.58 Å), 8.0 Hf–Ga (2.87 Å) and 8.0 Zr–Ga (2.86 Å) bonds per nm², for the two new faces together.", "The slab's two sides differ, so its energy and stress are their means, and any pair of numbers is in the order of the terminations.", "The slab is bare and stoichiometric. A learned potential (PET-OMat) chose its cut and starting positions, from which r²SCAN relaxed it, with its middle held. A reconstruction may have been missed, and no other thickness was tried.", "The values leave out spin–orbit coupling."], "values": {"mean_surface_energy_J_per_m2": 2.14, "work_function_eV": [3.47, 3.38], "mean_tensile_surface_stress_averaged_over_directions_N_per_m": 1.1, "outer_atoms_move_out_from_slab_middle_A": [{"Hf": -0.37}, {"Hf": -0.19, "Zr": -0.07}]}, "structure": {"cell": {"a": 5.315, "b": 9.48, "c": 9.417}, "sites": [["Hf", "4a", 0, 0, 0], ["Hf", "8c", 0, 0.155, 0.3474], ["Zr", "4a", 0, 0, 0.693], ["Ga", "8b", 0.25, 0.25, 0.0971]], "relaxed_in": "r²SCAN", "starting_structure": "a calculated one from the Open Quantum Materials Database", "slab": {"atoms": 18, "thickness_A": 14.2, "surface_cell": {"a": 5.31, "b": 5.41, "gamma": 119.4}}}, "ground_state": {"method": "r²SCAN", "program": "dft", "energy_above_hull_meV_per_atom": 4, "magnetic_order": "none"}, "run_times": {"this_property": ["The learned potential PET-OMat, first guess at the structure, which DFT may not use (6 atoms): 8 s on 4 vCPUs (Intel Xeon).", "The learned potential PET-OMat, screening and relaxations of candidate slabs, 3 runs (at most 112 atoms): from 24 s (1 face) to 1.9 min (12 faces) on 16 vCPUs, summing to 2.9 min.", "r²SCAN relaxation in a fixed cell, 5 runs (49 k-points, cell with vacuum): from 36 s (18 atoms, 5 steps) to 2.7 min (24 atoms, 6 steps) on 16 vCPUs (Intel Xeon), summing to 7.1 min.", "r²SCAN single point, 7 runs: from 25 s (6 atoms, 1,694 k-points) to 2.3 min (24 atoms, 100 k-points, cell with vacuum) on 16 vCPUs (Intel Xeon), summing to 7.9 min.", "r²SCAN single point (6 atoms, 1,600 k-points): 4.1 min on 4 vCPUs (Intel Xeon).", "Together these used 5.1 vCPU-hours.", "These runs were for 5 cuts of its faces together."]}}